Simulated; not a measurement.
{"formula": "RuIrTe6", "space_group": "P-1", "property": "orbital make-up of the electronic states", "method": {"name": "r²SCAN+rVV10, with Löwdin's projections of the states", "program": "our DFT code", "known_error": "In our tests on 61 crystals, our DFT code and VASP agreed within 0.05 eV on a centre and 1 point on a share nine times in ten, but another choice of orbitals often changes a share by 10 to 60% of itself, and typically moves a centre by 0.1 eV, or by 0.3 for an early metal's d and 0.7 for a metal's p."}, "notes": ["Our DFT code projects the states on free atoms' orbitals, made orthogonal by Löwdin's method, and our own script averages over energy, so counts and shares are approximate.", "A shell's centre is the mean energy of the middle 80% of its filled states, over all its element's atoms, and its marks are the means around their 10% and 90% points. Its count includes its share of the bonds, so a formally empty shell has one too.", "Energies are from the Fermi level, and states are counted down to −12 eV, or −17 for Te 5s and Te 5p. A shell may have gaps between its marks, so its centre is a mean and needn't be a level. Weight in a distant band can pull a mark far out, and the centre too.", "Densities of states are of both spins, and are converged to about 5%, except beside narrow peaks and in dips. Those at the Fermi level are averaged over about 0.1 eV, so beside a steep edge they take in its tail.", "The rest of the states lies in shells that aren't named, such as most elements' outer s, or in no orbital, as between the atoms. Most metals' empty p shells aren't projected on, so their neighbours' counts and shares take in part of that weight.", "These states are calculated without spin–orbit coupling, which would split Ir 5d and Te 5p."], "structure": {"cell": {"a": 6.457, "b": 6.541, "c": 6.583, "alpha": 119.6, "beta": 118.58, "gamma": 90.79}, "sites": [["Ru", "1a", 0, 0, 0], ["Ir", "1e", 0.5, 0.5, 0], ["Te", "2i", 0.2167, 0.7229, 0.1602], ["Te", "2i", 0.2671, 0.4259, 0.4975], ["Te", "2i", 0.2743, 0.0492, 0.8252]], "relaxed_in": "r²SCAN+rVV10", "starting_structure": "a calculated one from the Alexandria database"}, "values": {"filled_shells": {"Ru 4d": {"electrons_per_atom": 7.5, "centre_eV": -2.42, "lower_mark_eV": -5.1, "upper_mark_eV": -0.8}, "Ir 5d": {"electrons_per_atom": 8.1, "centre_eV": -3.18, "lower_mark_eV": -5.4, "upper_mark_eV": -1.3}, "Te 5s": {"electrons_per_atom": 1.9, "centre_eV": -11.64, "lower_mark_eV": -13.2, "upper_mark_eV": -7.2}, "Te 5p": {"electrons_per_atom": 4.0, "centre_eV": -3.45, "lower_mark_eV": -6.3, "upper_mark_eV": -0.8}}, "states_at_the_fermi_level_per_eV_per_atom": 0.44, "mean_states_per_eV_per_atom_in_ranges_from_the_fermi_level": {"−1.5 to 0 eV": 0.7, "−0.3 to 0 eV": 0.49, "0 to 0.3 eV": 0.35, "0 to 1.5 eV": 0.41}, "shares_at_the_fermi_level_percent": {"Te 5p": 68, "Ru 4d": 17, "Ir 5d": 8, "Te 5s": 4, "the rest": 4}, "states_at_the_fermi_level_per_eV_per_atom_of_its_element": {"Ru 4d": 0.59, "Ir 5d": 0.27, "Te 5s": 0.025, "Te 5p": 0.4}}, "ground_state": {"method": "r²SCAN+rVV10", "program": "our DFT code", "energy_above_hull_meV_per_atom": 91, "magnetic_order": "none"}, "notes_on_the_results": {"notes": ["Within 1.5 eV of the Fermi level the density of states, per eV and atom and averaged over about 0.1 eV, is highest (0.97) at the lower end of that range. Within 1.5 eV of the Fermi level it is lowest (0.27) at +0.40 eV."]}, "run_times": {"this_property": ["Our DFT code, r²SCAN+rVV10 single point with density of states (8 atoms, 392 k-points, 2,016-point k-mesh for the density of states): 65 s on 16 vCPUs (AMD EPYC)."]}}